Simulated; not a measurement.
{"formula": "RhGeF6", "space_group": "P-1", "property": "effective masses", "method": {"name": "r²SCAN without spin–orbit coupling or phonons, as the bare bands' conductivity masses, averaged over each edge's carriers at 300 K", "program": "The DFT code and BoltzTraP2 26.3.1"}, "notes": ["A carrier's mass is the harmonic mean over directions.", "The distance to the next band is the least at one k-point, among the states within 0.1 eV of the edge.", "A density-of-states mass is that of one band with both spins which would hold as many carriers.", "The moments are held in their order, which a real crystal may have lost at 300 K. Another order, even of nearly the same energy, can halve or double a heavy mass.", "Coordinates of k are in the reciprocal axes of the conventional cell.", "The remaining notes are on the crystal's structure and ground state.", "r²SCAN can choose the wrong magnetic order, or give one to a crystal that really has none."], "caution": "Some of these results are doubtful; see the notes after them.", "values": {"electron_mass_mₑ": 4.5, "electron_masses_by_direction_mₑ": {"along c": 2.4, "at 3° from a": 5.2, "at 3° from the normal to the ac plane": 18}, "electron_density_of_states_mass_mₑ": 4.6, "effective_density_of_conduction_states_at_300_K_per_cm3": 2.5e+20, "conduction_bottom_at": "near k = (0.46, 0.26, 0.5)", "distance_to_the_next_conduction_band_of_its_spin_eV": 3.58, "distance_to_the_conduction_bottom_of_the_other_spin_eV": 0.54, "hole_mass_mₑ": 9.1, "hole_masses_by_direction_mₑ": {"at 14° from [01−1]": 4.8, "at 16° from a": 12, "at 10° from [1−1−1]": 24}, "hole_density_of_states_mass_mₑ": 5.4, "effective_density_of_valence_states_at_300_K_per_cm3": 3.1e+20, "valence_top_at": "Γ", "distance_to_the_next_valence_band_of_its_spin_eV": 0.28, "distance_to_the_valence_top_of_the_other_spin_eV": 0.12}, "structure": {"cell": {"a": 4.865, "b": 5.064, "c": 5.261, "alpha": 63.94, "beta": 89.71, "gamma": 61.03}, "sites": [["Rh", "1a", 0, 0, 0], ["Ge", "1f", 0.5, 0, 0.5], ["F", "2i", 0.123, 0.1513, 0.2606], ["F", "2i", 0.2643, 0.1514, 0.7321], ["F", "2i", 0.4446, 0.4132, 0.2878]], "relaxed_in": "r²SCAN", "starting_structure": "a calculated one from the Alexandria database"}, "ground_state": {"method": "r²SCAN", "program": "dft", "energy_above_hull_meV_per_atom": 26, "magnetic_order": "ferromagnetic", "kind_of_order_is_decided_in_this_method": false}, "notes_on_the_results": {"notes": ["The gap of these bands, 1.34 eV, is well under HSE06's, 3.26, so their edges may be other states than the real ones, or have other shapes.", "The remaining notes are on the crystal's structure and ground state.", "The magnetic order is undecided, since the lowest states are too close to rank with confidence.", "The gap depends on the order: in r²SCAN and on the same k-points, another state, with opposed spins and no net moment, has a gap that is 0.18 eV wider.", "Without a U, the gap in r²SCAN of a compound with moments on an open d shell can be several times too narrow.", "The ground state leaves out spin–orbit coupling, which is strong on Rh, and can change or remove the moments, and with them the order and any gap."], "on_the_method": {"known_error": "We have no test on magnets or on bands as narrow as its electrons' and holes', whose masses depend strongly on the functional, and whose real carriers often hop as small polarons."}}, "run_times": {"this_property": ["r²SCAN single point with band energies, 5 runs (8 atoms, 432 k-points, spin-polarised): from 15 s (bands at 1 k-point) to 23 s (bands at 290 k-points) on 16 vCPUs (AMD EPYC), summing to 98 s.", "BoltzTraP2, band interpolation and Boltzmann transport (8 atoms, 7 bands, 542 irreducible k-points): 10 s on 4 vCPUs (AMD EPYC).", "Together these used 27 vCPU-minutes."]}}